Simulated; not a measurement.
{"formula": "Ni4PtCu4", "space_group": "I4/mmm", "property": "electric field gradients and quadrupole couplings", "method": {"name": "r²SCAN", "program": "our DFT code", "known_error": "These runs use our DFT code's usual PAW data, as the ground state did."}, "notes": ["The gradients are for atoms at rest. Vzz is the tensor's principal value of largest size. A coupling is the size of eQVzz/h, for the isotope's tabulated quadrupole moment Q (Stone, IAEA, INDC(NDS)-0833, 2021).", "Spin–orbit coupling is left out, which can move the gradients at and beside Pt. In our tests it moved some heavy elements' by next to nothing, and Bi's in Bi₂Se₃ by over half.", "We haven't compared a gradient at Pt with measurement, so the known error doesn't cover it."], "caution": "Some of these results are doubtful; see the notes after them.", "structure": {"cell": {"a": 7.608, "c": 3.57}, "sites": [["Ni", "8h", 0.3295, 0.3295, 0], ["Pt", "2a", 0, 0, 0], ["Cu", "8i", 0.336, 0, 0]], "relaxed_in": "r²SCAN", "starting_structure": "a calculated one from the Alexandria database"}, "values": {"sites": {"Ni": {"Vzz_1e21_V_per_m2": 1.58, "asymmetry": 0.87, "isotope": "61Ni", "quadrupole_coupling_size_MHz": 6.19, "highest_NQR_line_MHz": 3.46}, "Pt": {"Vzz_1e21_V_per_m2": 5.33, "asymmetry": 0.26, "Vzz_axis": "along c"}, "Cu": {"Vzz_1e21_V_per_m2": 0.6, "asymmetry": 0.72, "isotope": "63Cu", "quadrupole_coupling_size_MHz": 3.21, "highest_NQR_line_MHz": 1.74}}}, "ground_state": {"method": "r²SCAN", "program": "our DFT code", "energy_above_hull_meV_per_atom": 81, "magnetic_order": "antiferromagnetic"}, "notes_on_the_results": {"notes": ["By Löwdin's projections in our DFT code, Pt's d orbitals hold 9.15 electrons, and dxy + dx²−y² − (dxz + dyz)/2 − dz² is +0.03, with z along the axis of Vzz. These counts move charge from anions to cations, so they compare only between sites with like neighbours, and to about 0.03 electron. A positive imbalance makes Vzz more positive, but uneven p orbitals, which aren't counted, often outweigh it.", "The gradient at Pt is what is left of large parts that cancel.", "The gradient at Ni is less sure than the known error says. In our repeats of gradients over 0.3 × 10²¹ V/m² that passed our other checks, our DFT code's and VASP's sizes differed by over a quarter at 17 of 48 sites of Ni, against 4% of the sites of most other elements.", "At Ni and Cu, a coarser mesh of k-points may change the gradient by up to a quarter, or by 0.04 × 10²¹ V/m² where it is small.", "The gradients are those of the magnetic state, whose order, uneven filling of the orbitals or slight distortion can give a site a gradient or an asymmetry that the structure's symmetry forbids. Where it makes a site's atoms differ, the largest is given. Vzz runs from +0.32 to +0.60 at Cu. An NQR line leaves out the hyperfine field of that order, which would split it.", "Where the asymmetry is near 1, Vzz's sign and axis say little.", "The remaining notes are on the crystal's structure and ground state.", "DFT often gives a metal weak moments that the real one lacks, so this one's may not be real.", "In its magnetic order, a distortion shifts atoms by up to 0.01 Å, which is averaged out in the structure that is given."]}, "run_times": {"this_property": ["Our DFT code, r²SCAN single point with electric field gradients (18 atoms, 882 k-points, spin-polarised): 5.3 min on 16 vCPUs (Intel Xeon).", "Our DFT code, r²SCAN single point with electric field gradients on a coarser k-mesh as a check (18 atoms, 440 k-points, spin-polarised): 59 s on 16 vCPUs (Intel Xeon).", "Our DFT code, r²SCAN single point (18 atoms, 648 k-points, spin-polarised): 3.3 min on 16 vCPUs (AMD EPYC).", "Together these used 2.6 vCPU-hours."]}}